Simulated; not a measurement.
{"formula": "AgRuF5", "space_group": "C2/c", "property": "refractive index and optical absorption", "method": {"name": "r²SCAN by independent particles, moved to HSE06's gap, without excitons, local fields, phonons or spin–orbit coupling", "program": "dft", "known_error": "We have no test on magnets, and in our tests on 54 other crystals with direct gaps over 1.2 eV, it missed the refractive index measured below the gap by 3% on average."}, "notes": ["The onsets share the error of HSE06's gap. In our one test on a magnet of a 4d or 5d metal HSE06's gap was about 2 eV wider than the measured one, and in 44 magnetic insulators of 3d metals it missed by 0.7 eV on average.", "The remaining notes are on the crystal's structure and ground state.", "r²SCAN can choose the wrong magnetic order, or give one to a crystal that really has none."], "caution": "Some of these results are doubtful; see the notes after them.", "values": {"refractive_index_at_long_wavelengths": 1.82, "electronic_permittivity": 3.32, "refractive_index_at_589_nm": 1.99, "refractive_index_at_589_nm_by_polarisation": {"along b": 1.89, "at 17° from a": 1.96, "at 20° from c": 2.12}, "birefringence_at_long_wavelengths": 0.141, "birefringence_at_589_nm": 0.222, "abbe_number": null, "onset_of_direct_absorption_at_1_per_μm_eV": 2.49, "onset_above_band_gap_eV": 0.19, "onset_of_direct_absorption_at_10_per_μm_eV": 2.83, "direct_absorption_at_589_nm_per_μm": 0, "efficiency_of_an_ideal_solar_cell_0.5_μm_thick_by_direct_absorption_percent": 13.1}, "structure": {"cell": {"a": 8.91, "b": 10.148, "c": 6.214, "beta": 126.91}, "sites": [["Ag", "4e", 0, 0.1121, 0.25], ["Ru", "4c", 0.25, 0.25, 0], ["F", "4e", 0, 0.6672, 0.25], ["F", "8f", 0.1433, 0.0895, 0.0247], ["F", "8f", 0.256, 0.3084, 0.2925]], "relaxed_in": "r²SCAN", "starting_structure": "a guess, made by putting other elements into another crystal's structure, and relaxing or resizing it with learned potentials"}, "ground_state": {"method": "r²SCAN", "program": "dft", "energy_above_hull_meV_per_atom": 0, "magnetic_order": "antiferromagnetic"}, "notes_on_the_results": {"notes": ["Every transition is moved up by 1.52 eV, which makes the least direct gap 2.30 eV, as in HSE06. That is also its band gap.", "The transition across r²SCAN's least direct gap is forbidden or nearly so: its Kane energy 2|p|²/m is under 0.01 eV. No transition at that point up to 3.0 eV higher has a mean Kane energy of 1 eV.", "Some polarisation reaches 1 per μm at 2.45 eV, and at 2.54 eV all of them do, a spread of 0.09 eV. The first polarisation lies at 36° from c and the last at 29° from a, 86° apart.", "Up to 9 eV, the mean ε₂, smoothed by 0.1 eV, has peaks of 3.3 at 3.1 eV, 2.8 at 3.6 eV, 2.1 at 6.4 eV and 1.1 at 7.7 eV.", "The mean index rises by 0.3392 from 656 to 486 nm, for an Abbe number of 2.9, which doesn't count, since the crystal absorbs at or near those wavelengths.", "Sunlight (AM1.5G) offers 8.9 mA/cm² above the band gap of 2.30 eV, of which a film 500 nm thick on a mirror, with no reflection at its front, absorbs 7.2. With only the radiative loss of a perfect absorber with that gap, a film's efficiency would be 13.1%. That is as uncertain as the absorption near the edge.", "The shift exceeds the gap that it corrects, so the strength of the absorption near the edge is uncertain. Where that absorption is strong, the index is uncertain too, even at long wavelengths. In a magnet one shift for all transitions is crude, and those within an ion's own shell, which colour many such crystals, are missing.", "The remaining notes are on the crystal's structure and ground state.", "An estimate puts this formula's other structure higher. It rests on a stored DFT result in the DFT code's r²SCAN+rVV10, shifted by a fit to the scale of the DFT code's r²SCAN. Only the shift depends on a structure that a learned potential relaxed.", "Without a U, the gap in r²SCAN of a compound with moments on an open d shell can be several times too narrow.", "The ground state leaves out spin–orbit coupling, which is strong on Ru, and can change or remove the moments, and with them the order and any gap."]}, "run_times": {"this_property": ["HSE06 single point with band energies (28 atoms, 18 k-points, bands at 9 k-points, spin-polarised): 2.0 min on 16 vCPUs (AMD EPYC).", "r²SCAN single point with independent-particle optics (28 atoms, 96 k-points, 252 bands, k·p interpolation between the k-points, spin-polarised): 2.9 min on 16 vCPUs (AMD EPYC).", "r²SCAN single point with independent-particle optics (28 atoms, 96 k-points, 1 k-point for the optics, 57 empty bands, spin-polarised): 2.2 min on 16 vCPUs (AMD EPYC).", "Together these used 1.9 vCPU-hours."]}}